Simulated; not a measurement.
{"formula": "Mo6SbS8", "space_group": "R-3", "property": "dilute substitutional solute", "of": {"solute": "Co"}, "method": {"name": "r²SCAN supercell, relaxed in a fixed cell and corrected for its strain", "program": "dft", "known_error": "In pure non-magnetic metals, plain r²SCAN missed 22 measured heats of solution by 0.13 eV on average and up to 0.5, 32 changes of volume by 0.6 Å³ and up to 3.8, with transition metals' the worst, and 18 bindings with a vacancy by 0.07 eV and up to 0.2, and all three heats at saturation were 0.3 to 0.7 eV too high; no compound was checked."}, "notes": ["One atom of Co took the place of one of Sb or S or Mo in a supercell of 60 atoms that repeats every 11.2 Å, and the atoms were relaxed in the fixed cell. Each of four unlike sites was calculated.", "An element's sites are numbered in the order in which the structure lists them.", "The values leave out spin–orbit coupling."], "values": {"heat_of_solution_from_its_element_eV": null, "heat_of_solution_at_saturation_eV": null, "change_of_volume_Å3_per_solute_atom": null}, "structure": {"cell": {"a": 9.249, "c": 11.221}, "sites": [["Mo", "18f", 0.0159, 0.1738, 0.4011], ["Sb", "3a", 0, 0, 0], ["S", "6c", 0, 0, 0.2374], ["S", "18f", 0.0053, 0.3804, 0.2528]], "relaxed_in": "r²SCAN", "starting_structure": "a calculated one from the Materials Project"}, "ground_state": {"method": "r²SCAN", "program": "dft", "energy_above_hull_meV_per_atom": 88, "magnetic_order": "none"}, "notes_on_the_results": {"notes": ["With the Co on Sb, a check fails. The crystal itself has a lower form, into which the defect lets it relax. With the atom put back, the supercell of 60 atoms relaxes to 3 meV per atom under the crystal, or 0.20 eV in all. There Sb has moved furthest, by 0.44 Å, and to within 0.1 Å the space group is P1. In a metal, so small a gain may come from the sampling of k-points. With the Co on S1, a check fails. Of the 31 atoms over 5.3 Å away, it moves 1 by more than the 0.5 Å that is allowed. The largest such move is Sb's 0.51 Å, so the supercell may be too small for it, or the crystal unstable. So the numbers below are only as calculated, and none counts as a value.", "Its heat of solution on Sb is −0.24 eV, counted from ferromagnetic fcc Co (space group Fm-3m, lower in r²SCAN than its usual form), so dissolving it gives off heat. By these energies the host lies above a mixture of other phases, and so can't grow in equilibrium. The conditions that those would set stand in for its growth, with a chemical potential, counted from the element at 0 K, of −0.11 eV for Sb. The heat would be 0.23 eV on S1, 0.38 eV on S2 and 0.84 eV on Mo. At saturation the heat on Sb is 0.01 eV, with chemical potentials, counted from the elements at 0 K, of −0.25 eV for Co and −0.11 eV for Sb, in equilibrium with elemental Mo, solid MoS₂ from the Materials Project, solid Mo₂SbS₂ from the Materials Project and solid CoSb₃ from the Materials Project. With little or no cost even then, it may dissolve far beyond the dilute limit, or form a compound that isn't listed. The host lies 88 meV per atom above its competing phases of other formulas, and is taken as level with them for the chemical potentials, which is a convention: setting them by the host and some of those phases could move a heat by many times that much. r²SCAN puts the magnetic metal Co too low in energy beside many of its compounds, so a heat that is counted from it may be some tenths of an eV too high, above all where the solute loses its moment.", "With the Co on Sb, relaxing moves the nearest atoms: 8 S by between 0.11 Å inwards and 0.09 Å outwards. The Co ends 2.17 Å off the site, and as nearest neighbours has 4 S at 2.33 to 2.42 Å. By the cell's stress and the host's bulk modulus, each atom of Co would shrink the crystal by 2.0 Å³, or 11% of a mean atom's volume. One Sb lies 6.5 Å away, about as far as the supercell reaches, yet its bond to one S, which is 6.4 Å from the defect, goes from 3.07 to 3.26 Å. So the distortion may be that of the defect and its copies together, and a lone one's may differ. The solute is set against the supercell relaxed without it, which lies 0.20 eV under the undistorted crystal. The Co has a moment of 2.24 μB. A real solute's may fluctuate or be screened, which this calculation can't show, and its size and heat depend on it. The cell has a net moment of 2.80 μB, along the solute's.", "On S2 the Co would change the volume by +3.9 Å³, ends 2.57 Å off the site, has a moment of 1.69 μB, and has 4 S at 2.28 to 2.61 Å and 2 Sb at 2.61 Å.", "With the Co on Mo, a check fails. The crystal itself has a lower form, into which the defect lets it relax. With the atom put back, the supercell of 60 atoms relaxes to 3 meV per atom under the crystal, or 0.20 eV in all. There Sb has moved furthest, by 0.44 Å, and to within 0.1 Å the space group is P1. In a metal, so small a gain may come from the sampling of k-points. That bears only on a much dearer site's figure.", "No site between the atoms was calculated. Each cell was relaxed again after the Co had been pushed 0.3 Å off its place, so that no symmetry could hold it. That lowered the cell's energy by 0.91 eV for the lone Co on Sb and 2.30 eV for the lone Co on S1, and the results above are for those forms. A lower form may still have been missed. Zero-point motion and the entropy of vibrations are left out."]}, "run_times": {"this_property": ["Choice of a supercell: 2 s on 16 vCPUs (AMD EPYC).", "r²SCAN single point, 20 runs: from 10 s (15 atoms, 500 k-points) to 15 min (60 atoms, 5×5×5 k-mesh, spin-polarised) on 16 vCPUs, summing to 1.7 h.", "r²SCAN relaxation in a fixed cell, 18 runs (60 atoms, 3×3×3 k-mesh): from 22 s (5 steps) to 32 min (spin-polarised, 24 steps) on 16 vCPUs, summing to 2.3 h.", "Together these used 63 vCPU-hours.", "Its runs, timed or not, include those on the perfect crystal, but not any shared ones behind its elements' energies and its competing phases."]}}